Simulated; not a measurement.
{"formula": "CePu4Co3", "space_group": "P4/mbm", "property": "Bader charges", "method": {"name": "r²SCAN, with Bader's analysis of the density", "program": "our DFT code", "known_error": "In our tests on over 100 crystals, our DFT code's and VASP's mean charges of an element differed by 0.01 e in the median, and by about 0.3 e at most, in perchlorates, where our DFT code's match a calculation with all the electrons."}, "notes": ["Sites are numbered by element in the order of the structure's list, and are given only where an element's atoms differ by 0.05 e or more.", "A Bader charge is not an oxidation state: in a salt it's usually smaller, and in an alloy it also counts how the atoms share the space.", "Our own script averages the atoms' charges, and gives any maximum of the density on a bond between two like atoms of a non-metal or metalloid to those atoms.", "Electrons between the atoms, as in an electride, count as an atom's unless the density has a maximum there.", "The values leave out spin–orbit coupling.", "The remaining notes are on the crystal's structure and ground state.", "r²SCAN leaves the 4f electron of trivalent Ce at the Fermi level, which can make an insulator a metal. A partly filled 4f shell has several states in r²SCAN, and a calculation can end in one that is up to 0.1 eV per atom above the lowest. r²SCAN puts the magnetic metals Cr, Fe and Co too low in energy beside many of their compounds, so one that has been made can seem unstable, most of all where that element is among its competing phases.", "A partly filled 5f shell has several states in r²SCAN, and a calculation can end in one that is up to 0.1 eV per atom above the lowest, with another gap and another ranking of the magnetic orders. In our tests, r²SCAN's volumes for metals with moments on plutonium ran from 6% too small to 10% too large. An order of the 5f electrons can distort a crystal far more here than it really does: in our tests it strained a cubic one by 3.5%.", "The ground state's moments on plutonium are the spins alone, without the orbital moments that spin–orbit coupling brings. The real moments on plutonium, and their order, may be quite different, and in many such metals they vanish.", "DFT can miss strong correlation in the 5f bands of plutonium, so the real states at the Fermi level may be quite different.", "r²SCAN can give a metal moments that are too large, or that the real one lacks, and can choose the wrong order."], "caution": "The crystal's structure or ground state is in some doubt; see the notes after the results.", "structure": {"cell": {"a": 10.481, "c": 5.897}, "sites": [["Ce", "4f", 0, 0.5, 0.2461], ["Pu", "8i", 0.0666, 0.2212, 0], ["Pu", "8j", 0.1058, 0.7992, 0.5], ["Co", "4e", 0, 0, 0.2559], ["Co", "4g", 0.178, 0.678, 0], ["Co", "4h", 0.3706, 0.8706, 0.5]], "relaxed_in": "r²SCAN", "starting_structure": "a measured one from the Crystallography Open Database"}, "values": {"mean_charges_e": {"Ce": 0.59, "Pu": 0.69, "Co": -1.12}, "charges_of_unlike_sites_e": {"Co1": -1.05, "Co2": -1.13, "Co3": -1.17}, "mean_basin_volumes_Å3": {"Ce": 20.2, "Pu": 21.9, "Co": 18.0}}, "ground_state": {"method": "r²SCAN", "program": "our DFT code", "energy_above_hull_meV_per_atom": 92, "magnetic_order": "ferrimagnetic", "kind_of_order_is_decided_in_this_method": false}, "notes_on_the_results": {"notes": ["The remaining notes are on the crystal's structure and ground state.", "The crystal's relaxation began in space group I4/mcm with 16 atoms in the primitive cell, and didn't keep that symmetry.", "The magnetic order is undecided, since the lowest states are too close to rank with confidence.", "Against the structure on which the magnetic orders were first compared, the lowest one's relaxation strains the crystal by up to 2.0% and shifts atoms by up to 0.40 Å."]}, "run_times": {"this_property": ["Our DFT code, r²SCAN single point with Bader charges (32 atoms, 128 k-points, spin-polarised): 7.5 min on 16 vCPUs (AMD EPYC)."]}}